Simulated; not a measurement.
{"subject": "A step of wet etching: the Si–Si bond of SiH₂(SiH₃)–SiH₃, attacked in water by HF, with 1 further water molecule", "context": "The cluster is a free molecule that stands for one site of silicon, with no lattice to hold it. The etchant is met in dilute HF. Clusters and etchants are crossed systematically, so this needn't be a workable etch, and one step's rate isn't a film's etch rate.", "cluster_smiles": "[SiH3][SiH2:1][SiH3:2]", "etchant_smiles": "[FH:3]", "numbered_atoms": "1 is the centre, 2 leaves it, and 3 or an atom like it attacks. Protons on N, O, S and halogens are free to move, so the names are of the starting forms.", "total_charge": 0, "method": {"search": "A learned potential (OrbMol-v2), with a correction for the solvent that we fitted to DFT, searched at random for the complexes, intermediates and saddles, with protons passing directly or by way of the other molecules. It kept only paths on which the named etchant breaks the named bond, though a water may bind the centre too, and which leave the cluster's other bonds whole. So an attack by another of the molecules, on another bond or on a capping group may be faster. Most of that search ran on a quicker network that we taught to copy the potential, which then refined the lowest. All structures are closed shells, so no path by way of radicals, or of the solid's own electrons and holes, was searched.", "structures_and_vibrations": "B3LYP-D4 in PySCF, in a C-PCM continuum of water with SMD's radii (but at least 2 Å for metals), then converged the lowest candidates, followed each saddle downhill to both its ends by relaxations in short steps, and gave the vibrations, by differences of its forces. Its basis is def2-SVP on H to F, and def2-TZVP on heavier atoms without the main groups' f functions, with diffuse functions on N, chalcogens and halogens. Every structure, vibration and energy here is from DFT or beyond. ", "energies": "Final energies are single points by PySCF, in the def2-TZVPD basis with density fitting, in SMD's continuum of water at 25 °C, with SMD18's radii for Br and I and at least 2 Å for each metal. Elements past Kr have def2's scalar-relativistic core potentials, and there is no other relativity, no spin–orbit coupling and no counterpoise correction. The second continuum is C-PCM, with 1.2 times the van der Waals radii (1.32 Å for H, and at least 2.4 Å for metals) and no surface tensions. The values in a vacuum are on the same structures. There most ions with two or more negative charges don't bind their last electrons, which only the basis holds in. CCSD(T) is a composite estimate of its basis limit in a vacuum, with ωB97M-V's solvation energy added: Hartree–Fock in quadruple zeta, MP2's correlation extrapolated from triple and quadruple zeta (both by PySCF), and Psi4's DLPNO-CCSD(T) less its local MP2 in triple zeta, with its normal cut-offs, but for a tight one on pairs and looser ones on triples. The bases are jun-cc-pV(n+d)Z for H, B to F and Al to Cl, cc-pwCVnZ for the d block, and aug-cc-pwCVnZ less its highest diffuse shell for the heavier p block, with core potentials from Cu on. The d block's outer cores and the heavier p block's d shells are correlated, and other cores are frozen. On 14 small reactions of ours, the local approximation was 0.014 eV (0.6% of their mean size) from canonical CCSD(T) on average, and at most 0.04 eV (3%), and bound every complex a little too weakly.", "charges_and_bond_orders": "Charges, Wiberg's bond orders (both in intrinsic atomic orbitals) and frontier levels are ωB97M-V's in SMD. Atoms are numbered by their lines in that point's own structure, and angles are in degrees.", "free_energies": "A free energy adds to each method's energy the zero-point and thermal terms of a rigid rotor and harmonic oscillator, with Grimme's free-rotor entropy for soft modes, at 1 mol/L. Each state is the lowest arrangement that was found for it, with no symmetry number or entropy of conformers, so values are for one bond. Changes of conformer and of hydrogen bonds, the moves of protons away from an intermediate's centre or within the reactants' and products' complexes, and a metal's uptake of water are all taken to be fast.", "barriers_and_rates": "The barrier is the largest rise in free energy along the path, from the separate reactants, their complex, or any intermediate that is reached before that rise's top. B3LYP-D4, with estimated thermal terms, judges which minima off the path are so reached. But where such a minimum seemed deep enough to raise the barrier, and its way in lay within about 30 kJ/mol of that top, ωB97M-V at 25 °C settles it for all methods. Every method's barrier is along the path that is lowest by ωB97M-V, which needn't be its own lowest. Rates are Eyring's, with no tunnelling or recrossing. The continuum is that of pure water at 25 °C at every temperature, which is a rough stand-in for a hot or concentrated bath, and its own entropy is counted in the energy. Bringing molecules together costs a gas's entropy here, so a barrier from the separate reactants probably grows too fast with temperature, by roughly 15 kJ/mol in 100 K, and these rates give no reliable activation energy."}, "known_errors": "These calculations missed their check against measurements, in every method. On 31 measured rates of molecules in water, ωB97M-V's barriers are 13 kJ/mol (17%) off on average, which is over a hundredfold in rate. It orders 49 of 53 clearly different pairs of molecules' rates rightly, but its differences are about as far off as the measured ones are large. Against 19 etch rates of Si, Ge and their compounds, each taken as one site's barrier, it's 27 kJ/mol (30%) off, and orders only 16 of 21 clear pairs rightly, so it doesn't predict selectivities. Its 22 activation energies are 30 kJ/mol (51%) too low on average. No molecule tested an oxidation, fluoride's attack on Si, or any bond of Si or Ge but Si–O, and nothing tested HfO₂, ZrO₂, a low-k film or any III–V compound but AlN. For Si–Si and Si–H bonds, ωB97M-V's barriers are 4 kJ/mol (5%) off on average against five etch rates of silicon, in baths with no oxidant. In our own tests, three new searches in place of the one, with an earlier and less thorough way of following them up, moved 102 barriers by 4 kJ/mol (6%) on average, 13 of them by over 10, and by at most 26. Converging and vibrating the structures again in a triple-zeta basis on every atom moved 21 smaller cases' barriers by 1.2 kJ/mol (1.4%) on average, and by at most 4. The forces leave out the grid's response. Adding it, on a finer grid, moved 34 structures' free energies by 0.3 kJ/mol on average (0.4% of a typical barrier), and by at most 3.", "separate_reactants": {"about": "The zero of every level is the cluster alone at 1 mol/L, and the etchant together with its waters at 1 mol/L, each in the continuum.", "cluster": {"centre": "Si2", "centre's_charge": 0.2, "centre's_neighbours": [{"atoms": "Si2–Si3", "group": "SiH₃, which leaves", "length_ang": 2.348, "bond_order": 1.01, "charge": 0.4}, {"atoms": "Si2–Si1", "group": "SiH₃", "length_ang": 2.347, "bond_order": 1.01, "charge": 0.4, "angle_from_the_leaving_atom": 111}, {"atoms": "Si2–H7", "group": "H", "length_ang": 1.489, "bond_order": 0.96, "charge": -0.11, "angle_from_the_leaving_atom": 110}, {"atoms": "Si2–H8", "group": "H", "length_ang": 1.489, "bond_order": 0.96, "charge": -0.11, "angle_from_the_leaving_atom": 110}], "highest_filled_eV": -9.796, "lowest_empty_eV": 1.121}, "etchant_with_its_waters": {"molecules": "HF + H₂O", "highest_filled_eV": -12.33}}, "mechanism": "associative: the centre takes a new group, and the bond breaks afterwards", "lowest_path_found": [{"point": "the reactants' complex", "molecules": "Si₃H₈ + HF + H₂O", "free_energy_at_25_C_kJ_per_mol": {"ωB97M-V": 23.0, "PBE0-D3(BJ)": 21.0, "r²SCAN-D4": 23.3, "LC-ωPBE-D3(BJ)": 22.5, "CCSD(T)": 23.9, "ωB97M-V in C-PCM": 28.5}, "energy_without_thermal_terms_by_ωB97M-V_kJ_per_mol": -10.4, "centre": "Si2", "centre's_charge": 0.19, "centre's_neighbours": [{"atoms": "Si2–Si3", "group": "SiH₃, which leaves", "length_ang": 2.348, "bond_order": 1.01, "charge": 0.41}, {"atoms": "Si2–Si1", "group": "SiH₃", "length_ang": 2.348, "bond_order": 1.01, "charge": 0.41, "angle_from_the_leaving_atom": 111}, {"atoms": "Si2–H9", "group": "H", "length_ang": 1.488, "bond_order": 0.96, "charge": -0.11, "angle_from_the_leaving_atom": 110}, {"atoms": "Si2–H10", "group": "H", "length_ang": 1.489, "bond_order": 0.96, "charge": -0.11, "angle_from_the_leaving_atom": 109}]}, {"point": "saddle 1", "what": "Between the two ends of its descents, Si2–F4 forms and H16 moves from F4 to O5.", "unstable_mode_per_cm": "193i", "that_mode_mostly_changes": ["F4–H16"], "free_energy_at_25_C_kJ_per_mol": {"ωB97M-V": 149.2, "PBE0-D3(BJ)": 155.2, "r²SCAN-D4": 149.6, "LC-ωPBE-D3(BJ)": 159.2, "CCSD(T)": 165.9, "ωB97M-V in C-PCM": 176.1}, "energy_without_thermal_terms_by_ωB97M-V_kJ_per_mol": 103.0, "centre": "Si2", "centre's_charge": 0.44, "centre's_neighbours": [{"atoms": "Si2–Si3", "group": "SiH₃, which leaves", "length_ang": 2.355, "bond_order": 0.96, "charge": 0.37}, {"atoms": "Si2–Si1", "group": "SiH₃", "length_ang": 2.353, "bond_order": 0.96, "charge": 0.36, "angle_from_the_leaving_atom": 117}, {"atoms": "Si2–F4", "group": "F", "length_ang": 1.886, "bond_order": 0.27, "charge": -0.74, "hydrogen_bonds_accepted": 0, "angle_from_the_leaving_atom": 87}, {"atoms": "Si2–H9", "group": "H", "length_ang": 1.495, "bond_order": 0.91, "charge": -0.16, "angle_from_the_leaving_atom": 121}, {"atoms": "Si2–H10", "group": "H", "length_ang": 1.559, "bond_order": 0.79, "charge": -0.28, "angle_from_the_leaving_atom": 94}], "other_changing_bonds": [{"atoms": "F4–H16", "length_ang": 2.499, "bond_order": 0}]}, {"point": "intermediate 1", "what": "an adduct", "molecules": "Si₃H₈F⁻ + H₃O⁺", "free_energy_at_25_C_kJ_per_mol": {"ωB97M-V": 135.4, "PBE0-D3(BJ)": 138.5, "r²SCAN-D4": 132.0, "LC-ωPBE-D3(BJ)": 146.1, "CCSD(T)": 148.9, "ωB97M-V in C-PCM": 157.8}, "energy_without_thermal_terms_by_ωB97M-V_kJ_per_mol": 93.4, "centre": "Si2", "centre's_charge": 0.59, "centre's_neighbours": [{"atoms": "Si2–Si3", "group": "SiH₃, which leaves", "length_ang": 2.468, "bond_order": 0.81, "charge": 0.19}, {"atoms": "Si2–Si1", "group": "SiH₃", "length_ang": 2.347, "bond_order": 0.96, "charge": 0.32, "angle_from_the_leaving_atom": 92}, {"atoms": "Si2–F4", "group": "F", "length_ang": 1.799, "bond_order": 0.33, "charge": -0.71, "hydrogen_bonds_accepted": 0, "angle_from_the_leaving_atom": 173}, {"atoms": "Si2–H9", "group": "H", "length_ang": 1.494, "bond_order": 0.9, "charge": -0.17, "angle_from_the_leaving_atom": 91}, {"atoms": "Si2–H10", "group": "H", "length_ang": 1.522, "bond_order": 0.79, "charge": -0.22, "angle_from_the_leaving_atom": 86}], "imaginary_modes_counted_as_real_per_cm": ["166i"]}, {"point": "saddle 2", "what": "Between the two ends of its descents, Si2–Si3 breaks and H14 moves from O5 to Si3.", "unstable_mode_per_cm": "286i", "that_mode_mostly_changes": ["Si2–Si3", "Si3–H14"], "free_energy_at_25_C_kJ_per_mol": {"ωB97M-V": 148.1, "PBE0-D3(BJ)": 151.2, "r²SCAN-D4": 147.8, "LC-ωPBE-D3(BJ)": 162.5, "CCSD(T)": 165.2, "ωB97M-V in C-PCM": 175.4}, "energy_without_thermal_terms_by_ωB97M-V_kJ_per_mol": 103.4, "centre": "Si2", "centre's_charge": 0.7, "centre's_neighbours": [{"atoms": "Si2–Si3", "group": "SiH₃, which leaves", "length_ang": 2.793, "bond_order": 0.53, "charge": -0.05}, {"atoms": "Si2–Si1", "group": "SiH₃", "length_ang": 2.336, "bond_order": 0.98, "charge": 0.34, "angle_from_the_leaving_atom": 85}, {"atoms": "Si2–F4", "group": "F", "length_ang": 1.722, "bond_order": 0.42, "charge": -0.67, "hydrogen_bonds_accepted": 0, "angle_from_the_leaving_atom": 172}, {"atoms": "Si2–H9", "group": "H", "length_ang": 1.484, "bond_order": 0.91, "charge": -0.18, "angle_from_the_leaving_atom": 87}, {"atoms": "Si2–H10", "group": "H", "length_ang": 1.486, "bond_order": 0.9, "charge": -0.17, "angle_from_the_leaving_atom": 76}], "other_changing_bonds": [{"atoms": "Si3–H14", "length_ang": 2.347, "bond_order": 0.08}]}, {"point": "the products' complex", "molecules": "Si₂H₅F + SiH₄ + H₂O", "free_energy_at_25_C_kJ_per_mol": {"ωB97M-V": -57.1, "PBE0-D3(BJ)": -27.2, "r²SCAN-D4": -42.5, "LC-ωPBE-D3(BJ)": -39.7, "CCSD(T)": -48.1, "ωB97M-V in C-PCM": -57.5}, "energy_without_thermal_terms_by_ωB97M-V_kJ_per_mol": -93.1, "centre": "Si2", "centre's_charge": 0.89, "centre's_neighbours": [{"atoms": "Si2–Si3", "group": "SiH₄, which leaves", "length_ang": 4.089, "bond_order": 0, "charge": 0.58}, {"atoms": "Si2–Si1", "group": "SiH₃", "length_ang": 2.345, "bond_order": 0.98, "charge": 0.36}, {"atoms": "Si2–F4", "group": "F", "length_ang": 1.662, "bond_order": 0.55, "charge": -0.61, "hydrogen_bonds_accepted": 0}, {"atoms": "Si2–H9", "group": "H", "length_ang": 1.478, "bond_order": 0.92, "charge": -0.16}, {"atoms": "Si2–H10", "group": "H", "length_ang": 1.479, "bond_order": 0.93, "charge": -0.15}]}], "barrier": {"at_25_C_kJ_per_mol": {"ωB97M-V": 149.2, "PBE0-D3(BJ)": 155.2, "r²SCAN-D4": 149.6, "LC-ωPBE-D3(BJ)": 162.5, "CCSD(T)": 165.9, "ωB97M-V in C-PCM": 176.1}, "range_over_the_methods_kJ_per_mol": 26.9, "that_range_as_percent_of_ωB97M-V's_barrier": 18, "by_ωB97M-V_it_runs": "from the separate reactants to saddle 1", "its_parts_by_ωB97M-V_kJ_per_mol": {"energy_in_a_vacuum": 189.1, "the_continuum": -86.1, "zero_point_energy": 7.8, "thermal_enthalpy": 1.2, "minus_T_times_entropy": 37.2}, "the_same_rise_by_the_structures'_B3LYP-D4_kJ_per_mol": 169.9}, "rates": [{"celsius": 25, "barrier_by_ωB97M-V_kJ_per_mol": 149.2, "log10_of_the_rate_per_second_with_1_mol_per_L_of_etchant": {"ωB97M-V": -13.3, "PBE0-D3(BJ)": -14.4, "r²SCAN-D4": -13.4, "LC-ωPBE-D3(BJ)": -15.7, "CCSD(T)": -16.3, "ωB97M-V in C-PCM": -18.1}, "log10_of_the_dilute_rate_constant_from_the_separate_reactants_by_ωB97M-V_L_per_mol_s": -13.3}, {"celsius": 80, "barrier_by_ωB97M-V_kJ_per_mol": 156.6, "log10_of_the_rate_per_second_with_1_mol_per_L_of_etchant": {"ωB97M-V": -10.3, "PBE0-D3(BJ)": -11.2, "r²SCAN-D4": -10.4, "LC-ωPBE-D3(BJ)": -12.2, "CCSD(T)": -12.8, "ωB97M-V in C-PCM": -14.3}}], "net_reaction": {"about": "That bond's reaction with the neutral reagent, between separate molecules in the continuum with no explicit water, each at 1 mol/L but for water, which is pure. Against eight measured equilibria, ωB97M-V's net reactions are 28 kJ/mol (109%) too favourable for the four in which HF replaces a borate's OH, and 6 (47%) off on average for the rest. Against the NBS tables (Wagman et al., J. Phys. Chem. Ref. Data 11, Suppl. 2, 1982), ωB97M-V in SMD hydrates a lone HF 14 kJ/mol (43%) too weakly, and a water 4 kJ/mol (16%) too strongly, which by itself makes the side with HF too high.", "smiles": "F + [SiH3][SiH2][SiH3] >> F[SiH2][SiH3] + [SiH4]", "free_energy_at_25_C_kJ_per_mol": {"ωB97M-V": -104.9, "PBE0-D3(BJ)": -81.4, "r²SCAN-D4": -97.3, "LC-ωPBE-D3(BJ)": -89.7, "CCSD(T)": -98.3, "ωB97M-V in C-PCM": -106.2}, "energy_without_thermal_terms_by_ωB97M-V_kJ_per_mol": -98.1}, "other_saddles_or_held_points": {"about": "These are the structures' own B3LYP-D4 energies, with no thermal terms, above the reactants' complex. None is on the paths above.", "list": [{"between": ["the reactants' complex", "an intermediate with the bond broken and a new group on the centre"], "is_a_saddle": true, "energy_kJ_per_mol": 160.0, "changing_bonds_ang": ["Si–Si 3.09"]}, {"between": ["the products' complex", "an intermediate with the bond broken and a new group on the centre"], "is_a_saddle": true, "energy_kJ_per_mol": 162.4, "changing_bonds_ang": ["Si–H 2.28"]}]}, "starts_in_the_search": 10290, "doubts": ["Some of these results are doubtful; see the notes after them."], "series": ["Si–SiH₃, with H or SiH₃ on the centre, in which what changes is the number of SiH₃ groups on the centre", "Si(SiH₃)–SiH₃, with H or OH on the centre, in which what changes is the number of OH groups on the centre", "Si(SiH₃)–SiH₃, with H or F on the centre, in which what changes is the number of F groups on the centre", "MH₂ with two M′H₃ groups, one of which leaves, in which what changes is the elements M and M′", "SiH₂(SiH₃)–SiH₃ with each etchant"], "structures_ang": {"the separate cluster": ["Si 0.111 -1.782 0.814", "Si -0.860 0.305 0.353", "Si 0.521 1.559 -1.073", "H 0.327 -2.533 -0.451", "H 1.427 -1.596 1.481", "H -0.759 -2.597 1.703", "H -2.189 0.105 -0.289", "H -1.071 1.049 1.626", "H -0.070 2.893 -1.359", "H 0.709 0.839 -2.360", "H 1.854 1.757 -0.445"], "the reactants' complex": ["Si 1.039 -0.005 2.031", "Si 1.513 -0.284 -0.251", "Si 0.690 1.517 -1.513", "F -2.038 -2.692 -1.064", "O -2.621 -0.540 0.023", "H 1.586 -1.128 2.837", "H 1.628 1.267 2.526", "H -0.434 0.050 2.243", "H 0.907 -1.553 -0.736", "H 2.988 -0.377 -0.436", "H 1.292 2.791 -1.040", "H -0.787 1.614 -1.365", "H 1.007 1.351 -2.956", "H -2.245 -1.831 -0.631", "H -2.380 0.224 -0.528", "H -2.145 -0.404 0.859"], "saddle 1": ["Si -0.341 -1.227 -1.723", "Si -1.464 -0.325 0.137", "Si -0.704 1.753 0.945", "F -0.114 -1.104 1.200", "O 2.517 -0.072 0.433", "H -0.794 -2.609 -2.058", "H 1.140 -1.360 -1.495", "H -0.479 -0.416 -2.967", "H -2.428 -1.148 0.930", "H -2.586 0.312 -0.737", "H 0.795 1.807 1.086", "H -1.045 2.920 0.082", "H -1.208 2.063 2.315", "H 2.826 -0.553 1.231", "H 1.912 0.658 0.732", "H 1.974 -0.699 -0.112"], "intermediate 1": ["Si -0.367 2.142 0.129", "Si 0.077 -0.061 0.809", "Si -2.253 -0.747 0.373", "F 1.834 0.240 1.051", "O 2.739 -1.440 -1.105", "H -1.536 2.680 0.883", "H -0.760 2.143 -1.311", "H 0.739 3.133 0.274", "H -0.048 -0.463 2.243", "H 0.474 -1.090 -0.240", "H -2.471 -2.217 0.610", "H -3.304 -0.093 1.227", "H -2.756 -0.543 -1.029", "H 2.531 -1.876 -1.959", "H 3.238 -0.619 -1.300", "H 1.865 -1.188 -0.656"], "saddle 2": ["Si 1.638 -1.143 -0.264", "Si 1.147 0.895 0.765", "Si -1.366 -0.229 1.239", "F 2.704 1.632 0.720", "O -1.496 0.602 -2.008", "H 0.773 -1.331 -1.463", "H 3.053 -1.283 -0.728", "H 1.378 -2.278 0.663", "H 0.452 1.943 -0.023", "H 1.000 0.947 2.243", "H -2.544 -0.584 0.339", "H -1.216 -1.519 2.005", "H -2.057 0.666 2.239", "H -1.403 0.358 -1.033", "H -0.996 1.432 -2.163", "H -1.066 -0.108 -2.533"], "the products' complex": ["Si -1.512 0.829 -0.104", "Si 0.326 -0.054 -1.262", "Si 1.887 0.324 2.498", "F 1.635 0.832 -0.751", "O -1.705 -1.506 -2.056", "H -2.085 -0.182 0.820", "H -2.567 1.257 -1.060", "H -1.103 2.015 0.697", "H 0.706 -1.437 -0.902", "H 0.334 0.178 -2.723", "H 1.950 0.076 3.961", "H 1.833 1.784 2.252", "H 0.667 -0.322 1.956", "H 3.088 -0.257 1.852", "H -1.363 -2.380 -2.304", "H -2.093 -1.158 -2.875"]}, "notes_on_the_results": {"doubts": ["For intermediate 1: a further imaginary mode of 166i cm⁻¹ remained, though it was pushed along that mode and relaxed again."]}, "run_times": ["search by a learned potential (OrbMol-v2) plus a model of solvation, 2 runs (11 to 16 atoms): 46 to 1,002 s each on 16 vCPUs (AMD EPYC).", "convergence of saddles, with the descents to their ends, by B3LYP-D4 in C-PCM water, in PySCF, 5 runs (16 atoms): 279 to 633 s each on 4 vCPUs (AMD EPYC).", "relaxation of the lowest candidates by B3LYP-D4 in C-PCM water, in PySCF, 9 runs (2 to 16 atoms): 12 to 530 s each on 4 vCPUs (AMD EPYC, Intel Xeon).", "vibrations by B3LYP-D4 in C-PCM water, in PySCF, 5 runs (16 atoms): 116 to 176 s each on 16 vCPUs (AMD EPYC, Intel Xeon).", "def2-TZVPD single points in PySCF, in four functionals in SMD water, and in ωB97M-V also in C-PCM and a vacuum, 12 runs (2 to 16 atoms): 11 to 394 s each on 4 vCPUs (AMD EPYC, Intel Xeon).", "vibrations by B3LYP-D4 in C-PCM water, in PySCF, 5 runs (2 to 11 atoms): 7 to 121 s each on 4 vCPUs (AMD EPYC).", "search by a learned potential (OrbMol-v2) plus a model of solvation, 4 runs (2 to 8 atoms): 11 to 243 s each on 4 vCPUs (AMD EPYC)."]}